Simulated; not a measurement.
{"formula": "CaY3Sb4", "space_group": "P2/c", "property": "Mössbauer parameters", "of": {"nucleus": "121Sb"}, "method": {"name": "r²SCAN+rVV10", "program": "dft", "known_error": "In our tests its isomer shifts missed 16 measured ones by 0.5 mm/s on average, and its quadrupole couplings missed 83 measured ones of various elements, three of them Sb's, by 10% in the median."}, "notes": ["The parameters are for atoms at rest. Velocities are for the γ ray of 37.13 keV. The coupling is eQVzz, for the ground level's tabulated quadrupole moment Q of −543 mb (Stone, IAEA, INDC(NDS)-0833, 2021). A site's number counts its element's sites in the structure's order.", "The isomer shift is against InSb, from the density at the nucleus by a straight line that is fitted to the measured shifts of 16 sites. In our tests that line put InSb itself at +0.47 mm/s, and not at zero. How well it ranks similar crystals hasn't been tested.", "Spin–orbit coupling is left out, which can move the gradients at and beside Sb. In our tests it moved some heavy elements' by next to nothing, and Bi's in Bi₂Se₃ by over half.", "Where the asymmetry is near 1, the signs and Vzz's axis say little."], "caution": "Some of these results are doubtful; see the notes after them.", "structure": {"cell": {"a": 7.642, "b": 8.807, "c": 7.599, "beta": 109.53}, "sites": [["Ca", "2e", 0, 0.1235, 0.25], ["Y", "2e", 0, 0.6264, 0.25], ["Y", "2f", 0.5, 0.3744, 0.25], ["Y", "2f", 0.5, 0.876, 0.25], ["Sb", "4g", 0.2519, 0.3782, 0.503], ["Sb", "4g", 0.2568, 0.1287, 0.9996]], "relaxed_in": "r²SCAN+rVV10", "starting_structure": "a calculated one from the Alexandria database"}, "values": {"sites": {"Sb1": {"isomer_shift_mm_per_s": 1.13, "quadrupole_coupling_mm_per_s": 0.49, "Vzz_1e21_V_per_m2": -1.12, "asymmetry": 0.77, "Vzz_axis": "along its bonds to Ca and Y"}, "Sb2": {"isomer_shift_mm_per_s": 1.11, "quadrupole_coupling_mm_per_s": -0.54, "Vzz_1e21_V_per_m2": 1.23, "asymmetry": 0.83, "Vzz_axis": "at 73° to its shortest bond (to Y)"}}, "mean_isomer_shift_mm_per_s": 1.12}, "ground_state": {"method": "r²SCAN+rVV10", "program": "dft", "energy_above_hull_meV_per_atom": 43, "magnetic_order": "none"}, "notes_on_the_results": {"notes": ["At Sb1, a coarser mesh of k-points changes the quadrupole coupling by 0.12 mm/s.", "At Sb2, a coarser mesh of k-points changes the quadrupole coupling by 0.09 mm/s.", "By Löwdin's projections, Sb1's valence shell holds 1.56 s and 3.98 p electrons, of which the p orbital along the axis of Vzz holds 1.34 electrons, and the two across it 1.32 each on average; Sb2's valence shell holds 1.56 s and 4.01 p electrons, of which the p orbital along the axis of Vzz holds 1.33 electrons, and the two across it 1.34 each on average. These counts move charge from anions to cations, so they compare only between sites with like neighbours, and to about 0.03 electron. In our tests an imbalance of under 0.2 electron followed the gradient poorly. In a few test crystals an s electron was worth about −19 mm/s of shift, and a p electron +1."]}, "run_times": {"this_property": ["r²SCAN+rVV10 single point with electric field gradients, 2 runs (16 atoms): 29 s (192 k-points) and 65 s (420 k-points) on 16 vCPUs (Intel Xeon).", "r²SCAN+rVV10 single point (16 atoms, 192 k-points): 27 s on 16 vCPUs (AMD EPYC).", "Together these used 32 vCPU-minutes."]}}